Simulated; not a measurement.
{"formula": "InAl3As4", "space_group": "P-43m", "property": "a dopant's or impurity's charge states, levels and formation energy", "of": {"defect": "Mg on In's site"}, "series": ["Guests on In's site in InAl3As4 (P-43m)", "Mg on In's site in different crystals"], "results": {"r²SCAN": {"method": {"name": "r²SCAN supercell at one k-point, searched from several starting structures in PBEsol, corrected for its size, and set against HSE06's band edges, with the energies of the states that are stable or nearly so from a larger supercell of 96 atoms", "program": "VASP 6.6.1 for the supercells and the alignment of the band edges, and our DFT code for the host's permittivities, gap in HSE06 and competing phases, with our own scripts for the search, the relaxations and the size correction", "known_error": "As it's run here, 23 levels of single acceptors were 0.20 eV from measured ones on average, or 48% of their mean depth, and mostly too deep. It gave no value for 1 more, which may be the harder ones. The tests of the method as it's run here weren't blind: the calculation, and our rules for which values count, were refined after results on those cases had been seen, though nothing was fitted to them. With earlier builds and no larger supercell, a blind test missed our pass mark on 15 acceptors, whose depths were 0.20 eV from measured ones on average (75% of the mean depth), and mostly too large. Formation energies were checked only for 8 interstitial 3d metals in Si, and were 0.43 eV (16%) from measured ones on average, and mostly too low.", "formation_energies": "They are VASP's, all raised by 0.01 eV, which is our DFT code's difference from it on single points at a charge of −1, each with its own elements. That is because VASP's PAW files here are lighter."}, "values": {"host_band_gap_in_HSE06_eV": 2.15, "stable_charges": [0, -1], "transition_levels": [{"charges": "0/-1", "rests_on": "a hydrogen-like model with r²SCAN's band mass", "above_valence_band_eV": 0.09, "below_conduction_band_eV": 2.06, "kind": "shallow acceptor"}], "formation_energy_with_fermi_level_at_valence_band_top_eV": {"0": 1.23, "-1": 1.31}, "formation_energy_with_fermi_level_in_mid_gap_eV": 0.24, "growth_for_these_energies": {"favours_the_defect": "most", "chemical_potentials_from_elements_at_0_K_eV": {"Mg": -1.28, "In": -0.72}, "in_equilibrium_with": ["the phases into which the crystal would decompose, in its place", "solid MgAs₄ from the Materials Project", "solid InAs from the Materials Project", "solid Mg₃As₂ from the Materials Project"]}}, "bader_charges": {"method": "Bader's partition of r²SCAN's density in our DFT code, on VASP's structures and spins, in units of e. They are usually much smaller than formal charges.", "by_the_cell's_charge": {"−1": {"guest": 1.59, "atom_that_it_replaces": 0.83, "nearest_neighbours": [{"element": "As", "count": 4, "mean_charge": -2.11, "in_the_perfect_crystal": -1.78}]}}}, "second_code": {"method": "Our DFT code repeated the stable states in r²SCAN as single points on VASP's structures and spins, with its own PAW files and its own energies of the elements. It then searched each for a lower electronic state, with the spin free and the atoms held. The structures, the band edges, any change in a larger supercell and any hydrogen-like estimate are taken from the first calculation, so those aren't checked.", "formation_energy_from_the_elements_in_mid_gap": {"VASP_eV": -0.34, "dft_eV": -0.33, "difference_as_percent": 3.0}, "search_by_charge": {"−1": "It found no state more than 0.05 eV lower."}}}, "HSE06": {"method": {"name": "HSE06 supercell at one k-point, with the atoms relaxed from where r²SCAN left them after a search in PBEsol, and corrected for its size, with r²SCAN's changes of energy in a larger supercell of 96 atoms", "program": "Our DFT code, after the semilocal runs in VASP 6.6.1, with our own scripts for the search, the relaxations and the size correction", "known_error": "As it's run here, 22 levels of single acceptors were 0.12 eV from measured ones on average, or 29% of their mean depth. It gave no value for 2 more, which may be the harder ones. The tests of the method as it's run here weren't blind: the calculation, and our rules for which values count, were refined after results on those cases had been seen, though nothing was fitted to them."}, "values": {"host_band_gap_eV": 2.15, "stable_charges": [0, -1], "transition_levels": [{"charges": "0/-1", "rests_on": "a hydrogen-like model with r²SCAN's band mass", "above_valence_band_eV": 0.09, "below_conduction_band_eV": 2.07, "kind": "shallow acceptor"}]}}, "DD-RSH-CAM": {"method": {"name": "DD-RSH-CAM supercell at one k-point, with the atoms relaxed from where r²SCAN left them after a search in PBEsol, and corrected for its size, with r²SCAN's changes of energy in a larger supercell of 96 atoms", "program": "Our DFT code, after the semilocal runs in VASP 6.6.1, with our own scripts for the search, the relaxations and the size correction", "known_error": "As it's run here, 20 levels of single acceptors were 0.53 eV from measured ones on average, or 122% of their mean depth, and mostly too deep. We count that as a miss. It gave no value for 4 more, which may be the harder ones. The tests of the method as it's run here weren't blind: the calculation, and our rules for which values count, were refined after results on those cases had been seen, though nothing was fitted to them."}, "values": {"host_band_gap_eV": 2.26, "stable_charges": [0, -1], "transition_levels": [{"charges": "0/-1", "rests_on": "a hydrogen-like model with r²SCAN's band mass", "above_valence_band_eV": 0.09, "below_conduction_band_eV": 2.17, "kind": "shallow acceptor"}]}}}, "agreement": "The functionals r²SCAN, HSE06 and DD-RSH-CAM agree that this defect can turn negative (an acceptor level), and that it is stable at a charge of 0 and −1. A level counts here however deep it is, and needn't dope the crystal. The one level that can be compared is (0/−1): r²SCAN, HSE06 and DD-RSH-CAM make it shallow by the same hydrogen-like model, and differ by under 1% of the gap. These results aren't independent: the hybrids start from r²SCAN's structures and spins, or from each other's, and try no other charge, and r²SCAN takes HSE06's band edges.", "formation_energy_from_the_elements_in_mid_gap": {"about": "The guest comes from its element at 0 K, and any atom that it replaces returns to its own, so no compound limits their chemical potentials. The Fermi level is in the middle of HSE06's gap, and each method has its own lowest charge there. The elements have r²SCAN's structures and magnetic orders in each method, but for weak moments and moves worth under 0.05 eV, and any change that r²SCAN found in a larger supercell is added in each. Unless it's noted otherwise, the r²SCAN and rev-vdW-DF2 values are VASP's, shifted by our DFT code's difference from it on single points in r²SCAN. The HSE06 value comes from the same code and supercells as its levels, with no dispersion forces. The rev-vdW-DF2 value comes from single points in VASP on r²SCAN's structures and spins, at each charge within 0.5 eV of the lowest in r²SCAN. HSE06's and rev-vdW-DF2's formation energies haven't been checked against measurements.", "r²SCAN": {"program": "VASP, shifted towards our DFT code", "charge": -1, "energy_eV": -0.33}, "HSE06": {"program": "our DFT code", "charge": -1, "energy_eV": -0.29, "by_charge_with_fermi_level_at_valence_band_top_eV": {"−1": 0.78}}, "rev-vdW-DF2": {"program": "VASP, shifted towards our DFT code", "charge": -1, "energy_eV": -0.51}, "agreement": {"on_the_sign": "they agree", "spread_eV": 0.22, "spread_as_percent_of_the_mean_size": 58}}, "explaining_quantities": {"about": "These are for the first supercell, and the charges that came out stable, except those whose energy is only an estimate. Each functional relaxes from the last one's structure, and stops once it's predicted to gain under 8 meV more (16 in r²SCAN, after its first step), so distances may be a few hundredths of an Å off its own minimum, or still the last one's. One k-point can split bonds that should be equal, by as much as 6% for a soft centre in a narrow gap, and so a splitting of that size doesn't show a real distortion. A guest's move off its site may be false too. Orbitals are Kohn–Sham ones at the supercell's one k-point, which misses the band edges, and count from that functional's own valence-band top with no correction for the cell's charge, so they aren't transition levels. The nearest atoms needn't all be bonded.", "host_band_edges_on_r²SCAN's_structure_with_the_mean_potentials_aligned": {"r²SCAN": {"valence_band_top_eV": 0.0, "conduction_band_bottom_eV": 1.87}, "HSE06": {"valence_band_top_eV": -0.21, "conduction_band_bottom_eV": 1.94}}, "host_static_permittivity_in_r²SCAN_principal_values": [11.2, 11.2, 11.2], "r²SCAN": {"moments_and_shares": "within VASP's atomic spheres", "nearest_atoms_of_the_replaced_atom_Å": {"As": [2.61, 2.61, 2.61, 2.61]}, "by_charge": {"-1": {"no_atom_moved_in_this_functional": true, "nearest_atoms_Å": {"As": [2.55, 2.55, 2.55, 2.55]}, "guest_off_its_site_Å": 0.01, "largest_move_of_a_host_atom_Å": 0.06, "the_cell's_moment_μB": 0, "highest_filled_orbital": {"eV": -0.29, "percent_on_the_guest": 2}, "lowest_empty_orbital": {"eV": 2.31, "percent_on_the_guest": 0}}}}, "HSE06": {"moments_and_shares": "Hirshfeld's and Voronoi's, in our DFT code", "nearest_atoms_of_the_replaced_atom_Å": {"As": [2.6, 2.6, 2.6, 2.6]}, "by_charge": {"-1": {"nearest_atoms_Å": {"As": [2.56, 2.56, 2.56, 2.56]}, "guest_off_its_site_Å": 0.0, "largest_move_of_a_host_atom_Å": 0.04, "the_cell's_moment_μB": 0, "highest_filled_orbital": {"eV": -0.34, "percent_on_the_guest": 4}, "lowest_empty_orbital": {"eV": 2.61, "percent_on_the_guest": 1}}}}, "DD-RSH-CAM": {"moments_and_shares": "Hirshfeld's and Voronoi's, in our DFT code", "nearest_atoms_of_the_replaced_atom_Å": {"As": [2.61, 2.61, 2.61, 2.61]}, "by_charge": {"-1": {"no_atom_moved_in_this_functional": true, "nearest_atoms_Å": {"As": [2.55, 2.55, 2.55, 2.55]}, "guest_off_its_site_Å": 0.01, "largest_move_of_a_host_atom_Å": 0.06, "the_cell's_moment_μB": 0, "highest_filled_orbital": {"eV": -0.34, "percent_on_the_guest": 4}, "lowest_empty_orbital": {"eV": 2.7, "percent_on_the_guest": 1}}}}}, "structure": {"host": {"relaxed_in": "r²SCAN", "relaxed_by": "our DFT code", "cell": {"a": 5.781}, "sites": [["In", "1a", 0, 0, 0], ["Al", "3c", 0, 0.5, 0.5], ["As", "4e", 0.2605, 0.2605, 0.2605]], "starting_structure": "an ordered model of a disordered alloy, made by putting other elements into a structure from the Materials Project or the Crystallography Open Database and relaxing it with the learned potential PET-OMat"}, "defect_in_r²SCAN": {"supercell_vectors_Å": [[-5.781, -5.781, 5.781], [-5.781, 5.781, 5.781], [-5.781, 0.0, -11.561]], "the_16_nearest_atoms_from_the_guest_by_charge_Å": {"-1": [["As", 1.47, 1.47, 1.47], ["As", 1.47, -1.48, -1.47], ["As", -1.47, -1.49, 1.47], ["As", -1.47, 1.47, -1.48], ["Al", 0.02, 2.87, 2.87], ["Al", -2.87, 2.87, -0.03], ["Al", -0.02, 2.87, -2.87], ["Al", 2.87, 0.02, 2.87], ["Al", -2.87, -0.04, 2.87], ["Al", 2.87, 2.87, 0.02], ["Al", -2.87, 0.03, -2.88], ["Al", 2.87, -0.04, -2.87], ["Al", -2.87, -2.89, 0.03], ["Al", 2.87, -2.89, -0.04], ["Al", -0.03, -2.89, 2.87], ["Al", 0.03, -2.89, -2.88]]}}}, "notes": {"on all the methods": ["Charges from +1 to −1 were calculated, in a supercell of 48 atoms whose images lie 10.0 Å apart. There, at one mean-value k-point, away from Γ, VASP relaxed twelve defect structures with PBEsol, and then, with r²SCAN, the best at each charge that the defect held. A relaxation stops, often at its first step in the second functional, once it is predicted to gain under 4 meV more in the first or 8 meV in the second (16 after its first step), and that gain is counted. One that runs out of steps may have up to 50 meV left. The size correction (after Kumagai and Oba) uses a static permittivity of 11.2. Of the structures in PBEsol, 4 began from random distortions, at a charge of −1. Where PBEsol left other forms near the best there, the lowest few were relaxed in r²SCAN too. That stage found no clearly lower state that is counted.", "Only the nearest neighbours are listed, so longer bonds may be left out.", "Every value leaves out spin–orbit coupling, which in r²SCAN narrows the host's gap by 0.10 eV (5%).", "The host was relaxed with its symmetry kept. On a coarser k-mesh that both codes took, VASP's gap with the supercell's PAW files differs from our DFT code's in HSE06 by +0.001 eV (+0.0%), and in DD-RSH-CAM by +0.015 eV (+0.7%).", "DD-RSH-CAM's share of exact exchange comes from the electronic permittivity in r²SCAN, and wasn't made self-consistent. Fitted to the screening in the random-phase approximation on r²SCAN's bands, its inverse range is 1.19 Å⁻¹.", "The search can still miss a lower structure. In 91 settled defects of a random sample, twelve further random starting structures at each charge that they held lowered the least energy at some Fermi level by over 0.1 eV in 11, in r²SCAN's first supercell. The median of those falls was 0.4 eV (17% of the gap), and the largest 1.9 eV. Counting unstable charges too, 27 of 424 states fell by over 0.1 eV. This record's values include no such further random structures.", "To scale any error here, 0.1 eV is 4.6% of this crystal's gap in HSE06. The tests and other runs of ours that the methods' notes cite mostly used earlier builds of the programs."], "on r²SCAN": ["Aligned by the mean electrostatic potential, HSE06's valence-band top lies 0.21 eV below r²SCAN's, and its conduction-band bottom 0.07 eV above r²SCAN's, whose gap is 1.87 eV with the supercell's settings. Unless it is said below, a deep level stays put while those edges move, so its depth changes by that edge's shift.", "With r²SCAN, VASP also relaxed the states that are stable or nearly so in a larger supercell, of 96 atoms whose images lie 14.2 Å apart, and corrected them likewise. That changed their energies by 0.00 eV at −1. The results include those changes, while the structures are the first cell's. Any other charge takes the change of the nearest one that was repeated. Counting from the valence-band top, the first cell alone gave (0/−1) shallow, about 0.086 eV from the valence-band top by a hydrogen-like model.", "The level (0/−1) is shallow: no deeper state of its hole was found by a search that began in PBEsol, and a hydrogen-like model with a calculated band mass of 0.8 free-electron masses binds it by roughly 0.086 eV.", "At a charge of −1, it has 4 As at 2.55 Å, where In had 4 As at 2.61 Å.", "These energies put the crystal 11 meV per atom above its competing phases of other formulas, which is within the functional's error, so it is taken as level with them, which narrows the chemical potentials' range or fixes them.", "With the Fermi level less than 0.84 eV below the conduction-band bottom its energy is below zero, so it would form until it had pushed the Fermi level back.", "The chemical potentials rest on energies at 0 K in r²SCAN, by our DFT code, of the elements, the host and any competing phases, each relaxed within its symmetry and searched for lower magnetic states in small cells. Those phases were picked from lists of known and predicted crystals by earlier calculations and learned potentials' estimates, so one may have been missed. Unmeasured cells that seem to be only the host with a little of the guest weren't counted."], "on HSE06": ["Our DFT code then relaxed the perfect cell and two of the defect's structures in HSE06, on the same lattice. The perfect cell's atoms moved by up to 0.01 Å, which gained 0.00 eV, and the defect's structures were given the same moves beforehand. The valence-band top and the gap of 2.15 eV are HSE06's by our DFT code for the crystal's own cell, whose atoms were relaxed likewise, but on a k-mesh and with its symmetry kept. That hardly changed the gap.", "At each structure's end our DFT code searched for a lower electronic state, with the net spin free. The atoms were held in that search, so it can miss a state that is lower only once they have moved. For the states that count it found none more than 0.03 eV lower.", "With r²SCAN, VASP also relaxed the states that are stable or nearly so in a larger supercell, of 96 atoms whose images lie 14.2 Å apart, and corrected them likewise. That changed their energies by 0.00 eV at −1. HSE06 wasn't run in that cell, and its energies at those charges are given the same changes. Any other charge takes the change of the nearest one that was repeated.", "As the Fermi level rises through the gap, the defect's charge goes from 0 to −1. (0/−1) is shallow: no deeper state of its hole was found, and a hydrogen-like model with a calculated band mass of 0.8 free-electron masses binds it by roughly 0.086 eV. No positive state was found to be stable in the gap.", "Counting from the valence-band top, the study from r²SCAN's energies, in the same gap, has (0/−1) shallow, about 0.086 eV from the valence-band top by a hydrogen-like model.", "At a charge of −1, it has 4 As at 2.56 Å, where In had 4 As at 2.60 Å.", "The defect's own relaxation in HSE06 gained 0.03 eV at 0 and 0.01 eV at −1.", "A shallow level's depth isn't the hybrid's own, since the model takes the mass and permittivity that the study in r²SCAN used."], "on DD-RSH-CAM": ["Our DFT code then relaxed the perfect cell and two of the defect's structures in DD-RSH-CAM, on the same lattice. The perfect cell's atoms hardly moved. The valence-band top and the gap of 2.26 eV are DD-RSH-CAM's by our DFT code for the crystal's own cell, whose atoms were relaxed likewise, but on a k-mesh and with its symmetry kept. That hardly changed the gap. DD-RSH-CAM's share of exact exchange falls from 100% at short range to 11% at long range, which is the inverse of the crystal's electronic permittivity, and is half way between at 0.4 Å.", "At each structure's end our DFT code searched for a lower electronic state, with the net spin free. The atoms were held in that search, so it can miss a state that is lower only once they have moved. For the states that count it found none more than 0.03 eV lower.", "With r²SCAN, VASP also relaxed the states that are stable or nearly so in a larger supercell, of 96 atoms whose images lie 14.2 Å apart, and corrected them likewise. That changed their energies by 0.00 eV at −1. DD-RSH-CAM wasn't run in that cell, and its energies at those charges are given the same changes. Any other charge takes the change of the nearest one that was repeated.", "As the Fermi level rises through the gap, the defect's charge goes from 0 to −1. (0/−1) is shallow: no deeper state of its hole was found, and a hydrogen-like model with a calculated band mass of 0.8 free-electron masses binds it by roughly 0.086 eV. No positive state was found to be stable in the gap.", "Counting from the valence-band top, the study from r²SCAN's energies, in HSE06's gap of 2.2 eV, has (0/−1) shallow, about 0.086 eV from the valence-band top by a hydrogen-like model.", "At a charge of −1, it has 4 As at 2.55 Å, where In had 4 As at 2.61 Å.", "The defect's own relaxation in DD-RSH-CAM gained 0.02 eV at 0 and 0.00 eV at −1.", "A shallow level's depth isn't the hybrid's own, since the model takes the mass and permittivity that the study in r²SCAN used."]}, "run_times": ["HSE06 single point, with a search for lower states, in our DFT code (48 atoms): 124 s on 8 vCPUs (AMD EPYC).", "HSE06 relaxation, with a search for lower states, in our DFT code, 3 runs (48 atoms): 80 to 350 s each on 8 vCPUs (AMD EPYC, Intel Xeon).", "HSE06 band edges of the host in our DFT code, 2 runs (8 atoms): 7 to 12 s each on 16 vCPUs (AMD EPYC).", "HSE06 relaxation of the host's own cell in our DFT code (8 atoms): 13 s on 8 vCPUs (AMD EPYC).", "DD-RSH-CAM single point, with a search for lower states, in our DFT code (48 atoms): 121 s on 8 vCPUs (AMD EPYC).", "DD-RSH-CAM relaxation, with a search for lower states, in our DFT code, 3 runs (48 atoms): 56 to 415 s each on 8 vCPUs (AMD EPYC).", "DD-RSH-CAM band edges of the host in our DFT code, 2 runs (8 atoms): 8 to 15 s each on 16 vCPUs (AMD EPYC).", "DD-RSH-CAM relaxation of the host's own cell in our DFT code (8 atoms): 19 s on 8 vCPUs (AMD EPYC).", "HSE06 single point of a reference in our DFT code, 2 runs (1 to 2 atoms): 15 to 17 s each on 8 vCPUs (AMD EPYC).", "r²SCAN single point, with a search for lower states, in our DFT code, 2 runs (48 atoms): 37 to 53 s each on 8 vCPUs (AMD EPYC, Intel Xeon).", "r²SCAN single point of a reference in our DFT code, 2 runs (1 to 2 atoms): 3 to 4 s each on 8 vCPUs (AMD EPYC)."]}